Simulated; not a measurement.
{"formula": "NaFe(SeO4)2", "space_group": "C2/m", "property": "magnetocrystalline anisotropy and orbital moments", "method": {"name": "r²SCAN with spin–orbit coupling, in the projected form, by second variation", "program": "dft", "known_error": "On insulators with first-row d³ or high-spin d⁵ ions in our tests, it missed the measured anisotropy by up to 0.35 meV per magnetic atom. On eight of those in the DFT code, second variation missed by up to 0.13 meV, which was half of that crystal's measured value, and gave the wrong sign for one with a tiny anisotropy. r²SCAN has no unique form for spins that can tilt. On 60 random magnets with small cells, in the DFT code but with older PAW data and coarser k-meshes, the spin–orbit part in its multicollinear form, which we trust less, differed from the projected form's by a median of 21%, and had the other sign for 6. In the projected form, second variation came within 10% of self-consistent runs for 56 of the 58 of those that had both."}, "notes": ["In the calculated order, spins are opposed in half of the Fe–Fe pairs at 4.94 Å and in all at 5.46 Å. The real crystal's pattern can be another.", "The anisotropy is for 0 K, and includes the dipolar energy. We haven't tested the orbital moments against measurements.", "An element's sites are numbered as they come in the structure.", "The remaining notes are on the crystal's structure and ground state.", "In our tests on oxides, the gap in r²SCAN with a U missed measured ones by 0.5 eV on average, and was about as often too wide as too narrow.", "r²SCAN+U can choose the wrong magnetic order, or give one to a crystal that really has none."], "caution": "Some of these results are doubtful; see the notes after them.", "values": {"anisotropy_constant_MJ_per_m3": 0.1, "anisotropy_energy_meV_per_magnetic_atom": 0.1, "easy_axis": "[0.79 −0.20 1]", "hard_axis": "[0.26 1 −0.15]", "direction_is_clear_of_the_known_error": false, "orbital_moments_μB": {"spins along [0.79 −0.20 1]": {"Fe": 0.015}, "spins along [−0.87 0.79 1]": {"Fe": 0.015}}}, "structure": {"cell": {"a": 8.241, "b": 5.465, "c": 7.124, "beta": 91.63}, "sites": [["Na", "2a", 0, 0, 0], ["Fe", "2c", 0, 0, 0.5], ["Se", "4i", 0.3626, 0, 0.7251], ["O", "4i", 0.2374, 0, 0.54], ["O", "4i", 0.2804, 0, 0.9266], ["O", "8j", 0.0194, 0.2538, 0.2925]], "relaxed_in": "r²SCAN+U (U = 2.5 eV on Fe)", "starting_structure": "a measured one from the Crystallography Open Database"}, "ground_state": {"method": "r²SCAN+U", "program": "dft", "energy_above_hull_meV_per_atom": 0, "magnetic_order": "antiferromagnetic"}, "notes_on_the_results": {"notes": ["Spin–orbit coupling is added to the collinear state by second variation. In r²SCAN the spin moments within atomic spheres are Fe ±3.94, O1 ±0.09, O3 ±0.07 μB. This calculation leaves out the U, so its moments and gap differ from the ground state's. Without spin–orbit coupling, and on a rough k-mesh, the gap is about 1.9 eV.", "The easiest direction comes out as [0.79 −0.20 1]. Spins along [−0.87 0.79 1] cost 0.101 meV per magnetic atom more, and along [0.26 1 −0.15], the hardest, 0.173. The barrier between the first two is K = 0.101 MJ/m³. In our tests on insulators semilocal functionals have missed by as much as this K, so which direction is easiest is in some doubt. The order has less symmetry than the crystal, and this is for the domain whose spins are reversed by the shortest step along [110] and kept by that along [1 −1 0].", "In meV per magnetic atom, the energy along [−0.87 0.79 1] less that along [0.79 −0.20 1] is made of +0.106 from spin–orbit coupling in second variation and −0.005 from the dipolar fields between the atoms (without a sample's shape). Half the change in each element's spin–orbit energy is Na +0.000, Fe +0.065, Se +0.027, O +0.015. That splits what two elements cause together equally between them, and would add up to the first part if second order were exact.", "Orbital moments are means over a site's atoms, projected on orthogonalised (Löwdin) atomic orbitals, in second variation, and positive where parallel to the atom's spin.", "The dipolar part is summed over the spin density of the run without spin–orbit coupling. It leaves out each atom's field on itself, taking an atom to be all the points that lie nearest to it. With touching spheres as the atoms, it would be −0.006 meV per magnetic atom, in place of −0.005.", "In its projected form, r²SCAN sees the spin density only along the direction that is being tested, so a tilt of the spins away from that direction has no exchange field.", "The finest k-mesh has 256 points, with a smearing of 0.05 eV. The directions are compared by their free energies at that smearing. The PAW data and the cutoff, of 594 eV, are the defaults of the DFT code."]}, "run_times": {"this_property": ["r²SCAN single point (24 atoms, 32 k-points, spin-polarised): 33 s on 4 vCPUs (Intel Xeon).", "NumPy and SciPy, dipolar sum over the spin density: 16 s on 4 vCPUs (Intel Xeon).", "r²SCAN single point with force-theorem magnetic anisotropy, continued from the converged state, 2 runs (24 atoms, 32 k-points, spin-polarised): 2.0 min and 8.1 min (256-point k-mesh for the non-self-consistent bands) on 4 vCPUs (Intel Xeon).", "Together these used 44 vCPU-minutes."]}}